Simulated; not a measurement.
{"formula": "CuInSe2", "space_group": "I-42d", "property": "sound speeds, the Debye temperature, and rough estimates of the thermal conductivity", "method": {"name": "Christoffel's equation for sound, starting from the crystal as relaxed in optB86b-vdW", "program": "VASP 6.6.1", "run_in": "optB86b-vdW", "by_quantity": ["Debye temperature, longitudinal speed of sound, transverse speed of sound: optB86b-vdW, from the elastic constants"], "in_general": "The elastic constants, from strained cells in the ground state's own method, give the speeds and the Debye temperature. Cahill's model gives the conductivity of a glass, and Slack's formula a rough one for the crystal, with no scattering calculated and the anharmonicity guessed from Poisson's ratio. In our test on 51 measured crystals, with r²SCAN's elastic constants, Slack's was typically off by a factor of 2.6, either way. The ground state's own program gives the stresses. Our own scripts fit the elastic constants to them, and apply the published formulas."}, "structure": {"cell": {"a": 5.824, "c": 11.726}, "sites": [["Cu", "4a", 0, 0, 0], ["In", "4b", 0, 0, 0.5], ["Se", "8d", 0.2176, 0.25, 0.125]], "relaxed_in": "optB86b-vdW", "starting_structure": "a measured one from the Crystallography Open Database"}, "values": {"longitudinal_sound_speed_of_a_polycrystal_in_km/s": 3.89, "shear_sound_speed_of_a_polycrystal_in_km/s": 1.9, "Debye_mean_of_the_sound_speeds_in_km/s": 2.11, "highest_sound_speed_in_any_direction_in_km/s": 4.15, "lowest_sound_speed_in_any_direction_in_km/s": 1.44, "acoustic_impedance_of_a_polycrystal_in_MRayl": 21.8, "Debye_temperature_from_the_elastic_constants_in_K": 215, "least_lattice_thermal_conductivity_at_300_K_by_Cahill's_model_in_W/(m_K)": 0.48, "lattice_thermal_conductivity_at_300_K_by_Slack's_formula_in_W/(m_K)": null}, "notes_on_the_results": {"notes": ["Sound, from the elastic constants by VASP's optB86b-vdW: in a polycrystal 3.89 km/s lengthwise and 1.90 in shear, from a bulk modulus of 57.8 GPa, a shear modulus of 20.3 GPa and a density of 5.62 g/cm³. Its acoustic impedance is 21.8 MRayl.", "The three waves' speeds in km/s are 3.61, 2.28 and 2.28 along a; 3.64, 2.28 and 2.28 along c. Over all directions they range from 1.44 to 4.15.", "Debye temperature: 215 K, from a mean speed of 2.11 km/s, which is over the single crystal's directions and weights the slowest waves most.", "Cahill's model gives 0.48 W/(m K) at 300 K for the conductivity that its lattice would have as a glass, which is roughly the least that it could have.", "In optB86b-vdW it is a metal, whose electrons carry and scatter heat, so Slack's estimate is left out."]}, "run_times": {"this_calculation": ["The learned potential PET-OMat, finite-difference Hessian to precondition DFT's relaxation, 4 runs (8 atoms): 10 to 11 s each on 4 vCPUs (Intel Xeon), summing to 41 s.", "VASP, optB86b-vdW relaxation in a fixed cell for the elastic constants, 4 runs (8 atoms, 12×12×12 k-mesh, 3 steps): 14 to 42 min each on 16 vCPUs, summing to 96 min.", "Together these used 26 vCPU-hours."]}}